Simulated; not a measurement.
{"formula": "Na2LiNpI6", "space_group": "R3", "property": "magnetic ground state among collinear orders", "method": {"name": "r²SCAN+U (U = 1 eV on Np)", "program": "dft", "known_error": "Our tests don't give its error for the magnetic order of a compound of Np or Pu, and it can choose the wrong order, or give one to a crystal that really has none."}, "notes": ["The moments are spins alone, and a site's is that within a sphere whose radius is about 0.4 of its atom's shortest bond.", "The values with spin–orbit coupling rest on a further run, with no atom moved and the spins started along c. All the others leave it out. A small change in an actinide's spin doesn't show that the coupling matters little.", "The moments on neptunium are the spins alone, without the orbital moment, which opposes the spin and is usually as large or larger. The real moments on neptunium, and their order, may be quite different, or they may vanish."], "caution": "Some of these results are doubtful; see the notes after them.", "values": {"magnetic_order": "ferromagnetic", "kind_of_order_is_decided_in_this_method": false, "net_moment_μB_per_formula_unit": 4.0, "magnetisation_T": 0.12, "site_moments_μB": {"Np": 3.86}, "with_spin_orbit": {"sizes_of_spin_moments_μB": {"Np": 3.74}, "net_spin_moment_μB_per_formula_unit": 3.89}, "without_it_on_the_same_k_points": {"sizes_of_spin_moments_μB": {"Np": 3.86}, "net_spin_moment_μB_per_formula_unit": 4.0}, "list_of_orders": [{"order": "parallel spins", "energy_meV_per_magnetic_atom": 0}, {"order": "spins opposed in 2/3 of the Np–Np pairs at 7.85 Å and 1/3 at 8.51 Å", "energy_meV_per_magnetic_atom": 0.1}, {"order": "spins opposed in 2/3 of the Np–Np pairs at 7.85 Å and 2/3 at 8.51 Å", "energy_meV_per_magnetic_atom": 0.1}, {"order": "spins opposed in none of the Np–Np pairs at 7.85 Å and all at 8.51 Å", "energy_meV_per_magnetic_atom": 0.2}]}, "structure": {"cell": {"a": 7.855, "c": 21.62}, "sites": [["Na", "3a", 0, 0, 0], ["Na", "3a", 0, 0, 0.4963], ["Li", "3a", 0, 0, 0.1931], ["Np", "3a", 0, 0, 0.6853], ["I", "9b", 0.0261, 0.6851, 0.2621], ["I", "9b", 0.0337, 0.345, 0.7659]], "relaxed_in": "r²SCAN+U (U = 1 eV on Np)", "starting_structure": "a calculated one from the Alexandria database"}, "ground_state": {"method": "r²SCAN+U", "program": "dft", "energy_above_hull_meV_per_atom": 24}, "notes_on_the_results": {"notes": ["By their coarse meshes of k-points, the list's energies can be several meV off.", "The competing phase LiI in space group P6_3mc has its ions in tetrahedra, and isn't the usual form, which is rock salt.", "The magnetic order is undecided, since the lowest states are too close to rank with confidence. One of them has opposed spins and no net moment, and the values are for another. The spins lie 7.9 Å or more apart and hardly couple, so they would be paramagnetic at all but the lowest temperatures.", "This is the lowest state found from four collinear starts. The list's distances and energies, per Np, are from rougher runs with fewer k-points, on the structure relaxed from parallel spins. With the full k-points, and relaxed only where that promised a gain, the best other state lies 0.1 meV per Np higher. The gap depends on the order: in r²SCAN+U and on the same k-points, another state, with opposed spins and no net moment, has a gap that is 0.07 eV wider. In the rougher runs, an opposed order at +0.2 meV per Np has a gap in r²SCAN+U that is 0.15 eV wider than parallel spins'.", "The electrons with a U may settle in several states, and this is the lowest that a search found in this cell."]}}